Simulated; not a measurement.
{"formula": "MgTi5Mn4", "space_group": "P4/mmm", "property": "Bader charges", "method": {"name": "r²SCAN, with Bader's analysis of the density", "program": "our DFT code", "known_error": "In our tests on over 100 crystals, our DFT code's and VASP's mean charges of an element differed by 0.01 e in the median, and by about 0.3 e at most, in perchlorates, where our DFT code's match a calculation with all the electrons."}, "notes": ["Sites are numbered by element in the order of the structure's list, and are given only where an element's atoms differ by 0.05 e or more.", "A Bader charge is not an oxidation state: in a salt it's usually smaller, and in an alloy it also counts how the atoms share the space.", "Our own script averages the atoms' charges, and gives any maximum of the density on a bond between two like atoms of a non-metal or metalloid to those atoms.", "Electrons between the atoms, as in an electride, count as an atom's unless the density has a maximum there.", "The remaining notes are on the crystal's structure and ground state.", "r²SCAN can give a metal moments that are too large, or that the real one lacks, and can choose the wrong order."], "caution": "Some of these results are doubtful; see the notes after them.", "values": {"mean_charges_e": {"Mg": null, "Ti": 0.96, "Mn": -1.35}, "charges_of_unlike_sites_e": {"Ti1": 1.08, "Ti2": 0.7, "Ti3": 1.15, "Mn1": -1.61, "Mn2": -1.08}, "mean_basin_volumes_Å3": {"Mg": 9.7, "Ti": 12.1, "Mn": 18.4}, "electrons_outside_the_atoms_per_formula_unit": null}, "structure": {"cell": {"a": 3.015, "c": 16.252}, "sites": [["Mg", "1a", 0, 0, 0], ["Ti", "1d", 0.5, 0.5, 0.5], ["Ti", "2h", 0.5, 0.5, 0.1365], ["Ti", "2h", 0.5, 0.5, 0.3103], ["Mn", "2g", 0, 0, 0.2168], ["Mn", "2g", 0, 0, 0.4075]], "relaxed_in": "r²SCAN", "starting_structure": "a calculated one from the Alexandria database"}, "ground_state": {"method": "r²SCAN", "program": "our DFT code", "energy_above_hull_meV_per_atom": 28, "magnetic_order": "ferrimagnetic", "kind_of_order_is_decided_in_this_method": false}, "notes_on_the_results": {"notes": ["The density has maxima away from the nuclei, whose 0.50 electrons per formula unit belong to no atom.", "Some are so faint that a small change of the density could remove them. Mg has +1.09 e with them and about +0.59 without, so its charge is not settled.", "The basins leave out 3% of the cell, where the density is under 0.001 electrons per bohr³ or belongs to no atom.", "The remaining notes are on the crystal's structure and ground state.", "The magnetic order is undecided, since the lowest states are too close to rank with confidence."]}, "run_times": {"this_property": ["Our DFT code, r²SCAN single point with Bader charges (10 atoms, 576 k-points, spin-polarised): 1.8 min on 4 vCPUs (AMD EPYC)."]}}